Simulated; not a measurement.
{"formula": "Rb6HBr3Cl2", "space_group": "C2/m", "property": "refractive index and optical absorption", "method": {"name": "r²SCAN+rVV10 by independent particles, moved to HSE06's gap, without excitons, local fields, phonons or spin–orbit coupling", "program": "dft", "known_error": "In our tests on 54 crystals with direct gaps over 1.2 eV, it missed the refractive index measured below the gap by 3% on average, while Abbe numbers were about a quarter too high, and absorption near the edge was often only half the measured."}, "notes": ["The onsets rest on HSE06's gap, which is too narrow in such halides, and leave out excitons, which lower a real edge and so take back part of that error. In our tests on five, that gap lay from 1.5 eV under the measured edge of absorption to 0.3 above it.", "The remaining notes are on the crystal's structure and ground state.", "The gap in r²SCAN+rVV10 is typically 20 to 30% too narrow, by our tests."], "structure": {"cell": {"a": 8.111, "b": 14.037, "c": 8.123, "beta": 109.48}, "sites": [["Rb", "4i", 0.2439, 0, 0.7667], ["Rb", "8j", 0.2374, 0.1608, 0.2304], ["H", "2a", 0, 0, 0], ["Br", "2d", 0, 0.5, 0.5], ["Br", "4h", 0, 0.1709, 0.5], ["Cl", "4g", 0, 0.3341, 0]], "relaxed_in": "r²SCAN+rVV10", "starting_structure": "a calculated one from the Alexandria database"}, "values": {"refractive_index_at_long_wavelengths": 1.59, "electronic_permittivity": 2.52, "refractive_index_at_589_nm": 1.61, "birefringence_at_long_wavelengths": 0.003, "birefringence_at_589_nm": 0.003, "abbe_number": 34, "onset_of_direct_absorption_at_1_per_μm_eV": 4.76, "onset_above_band_gap_eV": 0.16, "onset_of_direct_absorption_at_10_per_μm_eV": 5.09, "direct_absorption_at_589_nm_per_μm": 0, "efficiency_of_an_ideal_solar_cell_0.5_μm_thick_by_direct_absorption_percent": 0.0}, "ground_state": {"method": "r²SCAN+rVV10", "program": "dft", "energy_above_hull_meV_per_atom": 15, "magnetic_order": "none"}, "notes_on_the_results": {"notes": ["Every transition is moved up by 0.62 eV, which makes the least direct gap 4.71 eV, as in HSE06. The band gap in HSE06 is 4.59 eV, and without phonons nothing is absorbed between the two.", "The transition across r²SCAN+rVV10's least direct gap, at Γ, is forbidden or nearly so: its Kane energy 2|p|²/m is under 0.01 eV. The first transition at that point whose mean Kane energy is 1 eV or more lies 1.38 eV higher.", "Up to 12 eV, the mean ε₂, smoothed by 0.1 eV, has peaks of 0.72 at 5.2 eV, 0.95 at 5.8 eV, 3.1 at 8.4 eV and 3.5 at 10.9 eV."]}, "run_times": {"this_property": ["HSE06 single point with band energies (12 atoms, 18 k-points, bands at 5 k-points): 16 s on 16 vCPUs (Intel Xeon).", "r²SCAN+rVV10 single point with independent-particle optics (12 atoms, 36 k-points, 119 bands, k·p interpolation between the k-points): 93 s on 4 vCPUs (Intel Xeon).", "r²SCAN+rVV10 single point with independent-particle optics (12 atoms, 36 k-points, 1 k-point for the optics, 35 empty bands): 56 s on 4 vCPUs (Intel Xeon).", "Together these used 14 vCPU-minutes."]}}